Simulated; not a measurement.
{"formula": "Rh7Ge", "space_group": "Fm-3m", "property": "plasma frequency and Fermi velocity", "method": {"name": "r²SCAN", "program": "The DFT code and BoltzTraP2 26.3.1", "known_error": "In our tests on 28 metals, its plasma frequencies missed the measured ones by 13% in the median and were mostly too high, most of all in the magnets Fe and FeSn, at 1.7 and 2.6 times the measured."}, "notes": ["BoltzTraP2 interpolated the bands from 1059 irreducible k-points. The sums over the Fermi surface are at 300 K, without spin–orbit coupling. The plasma frequency is Drude's, unscreened. All electrons are taken to have one mean free path λ, which isn't calculated. Correlations that make electrons heavier are left out."], "structure": {"cell": {"a": 7.608}, "sites": [["Rh", "4a", 0, 0, 0], ["Rh", "24d", 0, 0.25, 0.25], ["Ge", "4b", 0.5, 0.5, 0.5]], "relaxed_in": "r²SCAN", "starting_structure": "a calculated one from the Alexandria database"}, "values": {"plasma_frequency_eV": 6.49, "rms_fermi_velocity_1e5_m_per_s": 4.87, "resistivity_times_mean_free_path_1e-16_ohm_m2": 5.97}, "ground_state": {"method": "r²SCAN", "program": "dft", "energy_above_hull_meV_per_atom": 36, "magnetic_order": "none"}, "notes_on_the_results": {"notes": ["On their own k-mesh, these sums have 0.93 states per eV and atom at the Fermi level."]}, "run_times": {"this_property": ["r²SCAN single point with band energies, 3 runs (8 atoms, 432 k-points): from 9 s (bands at 35 k-points) to 16 s (bands at 165 k-points) on 4 vCPUs (AMD EPYC), summing to 37 s.", "r²SCAN single point with band energies, 6 runs (8 atoms, 432 k-points): from 9 s (bands at 320 k-points) to 17 s (bands at 1,059 k-points) on 16 vCPUs (AMD EPYC), summing to 67 s.", "BoltzTraP2, band interpolation and Boltzmann transport, 5 runs (8 atoms, 12 bands): from 7 s (35 irreducible k-points) to 24 s (1,059 irreducible k-points) on 4 vCPUs (AMD EPYC), summing to 65 s.", "Together these used 25 vCPU-minutes."]}}